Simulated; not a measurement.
{"formula": "C16H16Cl2O2Sn", "space_group": "Cc", "property": "Bader charges", "method": {"name": "r²SCAN+rVV10, with Bader's analysis of the density", "program": "our DFT code", "known_error": "In our tests on over 100 crystals, our DFT code's and VASP's mean charges of an element differed by 0.01 e in the median, and by about 0.3 e at most, in perchlorates, where our DFT code's match a calculation with all the electrons."}, "notes": ["Sites are numbered by element in the order of the structure's list, and are given only where an element's atoms differ by 0.05 e or more.", "A Bader charge is not an oxidation state: in a salt it's usually smaller, and in an alloy it also counts how the atoms share the space.", "Our own script averages the atoms' charges, and gives any maximum of the density on a bond between two like atoms of a non-metal or metalloid to those atoms.", "The values leave out spin–orbit coupling.", "The remaining notes are on the crystal's structure and ground state.", "The gap in r²SCAN+rVV10 is typically 20 to 30% too narrow, by our tests."], "structure": {"cell": {"a": 12.336, "b": 11.811, "c": 11.208, "beta": 92.93}, "sites": [["Sn", "4a", -0.0011, 0.0446, -0.001], ["H", "4a", 0.0022, 0.4672, 0.7009], ["H", "4a", 0.1018, 0.1293, 0.6934], ["H", "4a", 0.1491, 0.1864, 0.4002], ["H", "4a", 0.1459, 0.266, 0.9851], ["H", "4a", 0.1463, 0.4373, 0.859], ["H", "4a", 0.1842, 0.4861, 0.5888], ["H", "4a", 0.2311, 0.0639, 0.9069], ["H", "4a", 0.2559, 0.3683, 0.538], ["H", "4a", 0.2827, 0.2108, 0.7389], ["H", "4a", 0.2927, 0.4282, 0.678], ["H", "4a", 0.3136, 0.4449, 0.9391], ["H", "4a", 0.3575, 0.3944, 0.0808], ["H", "4a", 0.3561, 0.1745, 0.1682], ["H", "4a", 0.3591, 0.3501, 0.2882], ["H", "4a", 0.4114, 0.019, 0.4537], ["H", "4a", 0.4376, 0.1575, 0.6181], ["C", "4a", 0.0029, 0.1948, 0.8944], ["C", "4a", 0.0026, 0.3909, 0.7545], ["C", "4a", 0.0258, 0.136, 0.2654], ["C", "4a", 0.0836, 0.2255, 0.3458], ["C", "4a", 0.0834, 0.2768, 0.9141], ["C", "4a", 0.0837, 0.3738, 0.8435], ["C", "4a", 0.1535, 0.0258, 0.5476], ["C", "4a", 0.1692, 0.1035, 0.6411], ["C", "4a", 0.2418, 0.0048, 0.9809], ["C", "4a", 0.2715, 0.1498, 0.6669], ["C", "4a", 0.2652, 0.4484, 0.5863], ["C", "4a", 0.3438, 0.0419, 0.5068], ["C", "4a", 0.3435, 0.4713, 0.0283], ["C", "4a", 0.3586, 0.1196, 0.5995], ["C", "4a", 0.4208, 0.189, 0.2359], ["C", "4a", 0.4221, 0.2872, 0.3046], ["O", "4a", 0.0131, 0.1596, 0.1566], ["O", "4a", 0.4962, 0.4532, 0.8136], ["Cl", "4a", 0.1406, 0.3365, 0.263], ["Cl", "4a", 0.4891, 0.2206, 0.9467]], "relaxed_in": "r²SCAN+rVV10", "starting_structure": "a measured one from the Crystallography Open Database"}, "values": {"mean_charges_e": {"Sn": 1.83, "H": 0.05, "C": 0.02, "O": -1.28, "Cl": -0.22}, "charges_of_unlike_sites_e": {"H1": 0.06, "H2": 0.07, "H3": 0.16, "H4": 0.04, "H5": 0.04, "H6": 0.01, "H7": 0.04, "H8": 0.01, "H9": 0.04, "H10": 0.01, "H11": 0.02, "H12": 0.03, "H13": 0.05, "H14": 0.04, "H15": 0.07, "H16": 0.08, "C1": -0.38, "C2": -0.04, "C3": 1.82, "C4": 0.22, "C5": -0.04, "C6": -0.05, "C7": -0.41, "C8": -0.05, "C9": -0.07, "C10": -0.05, "C11": 0.0, "C12": -0.05, "C13": -0.37, "C14": -0.05, "C15": -0.05, "C16": -0.04}, "mean_basin_volumes_Å3": {"Sn": 15.7, "H": 7.0, "C": 11.1, "O": 15.7, "Cl": 30.4}}, "ground_state": {"method": "r²SCAN+rVV10", "program": "our DFT code", "energy_above_hull_meV_per_atom": 239, "magnetic_order": "none"}, "notes_on_the_results": {"notes": ["The basins leave out 2% of the cell, where the density is under 0.001 electrons per bohr³."]}, "run_times": {"this_property": ["Our DFT code, r²SCAN+rVV10 single point with Bader charges (74 atoms, 60 k-points): 65 s on 16 vCPUs (AMD EPYC)."]}}